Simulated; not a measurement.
{"formula": "Ru2ZrAl", "space_group": "Fm-3m", "property": "relaxed structure and formation energy", "method": {"name": "r²SCAN", "program": "dft", "known_error": "On alloys and other crystals with few anions or none in our tests, it missed measured formation enthalpies by 0.05 eV per atom and volumes by 1.5% on average. Its competing phases and elements may have used one too. Put on one zero, their energies agreed within 0.13 meV per atom in nine of ten, but about one magnetic run in fifty ended in another state."}, "notes": ["A learned potential took the relaxation's first steps, and DFT finished it. No distortion of lower symmetry was looked for, except any that an order of spins or orbitals brings, so the crystal may be unstable against one.", "The hull is built from a list of measured and predicted phases of these elements, in the same method. Most of those were relaxed by a learned potential and then loosely by DFT, which in a few left the potential's cell as it was.", "In our tests the cohesive energies of 22 transition metals missed by 0.4 eV per atom on average, and a compound carries its elements' errors in proportion.", "The states at the Fermi level are averaged over about 0.1 eV.", "The formation energy is relative to hcp Ru, ω-Zr (lower in r²SCAN than its usual form) and fcc Al.", "Our list of phases has no other structure of this formula, so none was compared.", "The relaxed crystal is itself among the listed phases, one from the Materials Project."], "structure": {"cell": {"a": 6.256}, "sites": [["Ru", "8c", 0.25, 0.25, 0.25], ["Zr", "4a", 0, 0, 0], ["Al", "4b", 0.5, 0.5, 0.5]], "relaxed_in": "r²SCAN", "before_relaxation": {"source": "a calculated one from the Materials Project", "space_group": "Fm-3m", "cell": {"a": 6.257}, "sites": [["Ru", "8c", 0.25, 0.25, 0.25], ["Zr", "4a", 0, 0, 0], ["Al", "4b", 0.5, 0.5, 0.5]]}}, "values": {"formation_energy_eV_per_atom": -0.737, "energy_above_hull_meV_per_atom": 3, "cohesive_energy_eV_per_atom": 6.21, "band_gap_eV": 0.0, "states_at_fermi_level_per_eV_per_atom": 0.82, "unenhanced_sommerfeld_coefficient_mJ_per_K2_per_mol_of_atoms": 1.94, "density_g_per_cm3": 8.69, "volume_Å3_per_atom": 15.3, "magnetic_order": "none", "dimensions_of_bonding": 3, "is_polar": false, "nearest_neighbours_Å": {"Ru–Al": 2.71, "Ru–Zr": 2.71}, "neighbours": {"Ru": "4 Zr at 2.71 Å, 4 Al at 2.71 Å and 6 Ru at 3.13 Å", "Zr": "8 Ru at 2.71 Å and 6 Al at 3.13 Å", "Al": "8 Ru at 2.71 Å and 6 Zr at 3.13 Å"}, "lowest_mixture_of_other_formulas": [{"formula": "ZrRu4Al3", "space_group": "P4/mmm", "share_of_atoms": 0.5, "formation_energy_eV_per_atom": -0.73, "structure_is_from": "Alexandria"}, {"formula": "Zr3Ru4Al", "space_group": "R-3m", "share_of_atoms": 0.5, "formation_energy_eV_per_atom": -0.751, "structure_is_by_analogy": true}], "energy_above_that_mixture_meV_per_atom": 3}, "notes_on_the_results": {"notes": ["No lower state came from starting with parallel or opposed spins. The first, coarse run had moments, which died in the relaxation."]}, "run_times": {"relaxation_and_ground_state": ["The learned potential PET-MAD, first guess at the structure, which DFT may not use (4 atoms): 9 s on 4 vCPUs (Intel Xeon).", "r²SCAN single point, 15 runs: from 5 s (4 atoms, 5×5×5 k-mesh, spin-polarised) to 11 s (8 atoms, 256 k-points, spin-polarised, light settings) on 4 vCPUs (AMD EPYC), summing to 1.9 min.", "r²SCAN relaxation, 3 runs (4 atoms): from 8 s (9×9×9 k-mesh, spin-polarised, 4 steps) to 13 s (15×15×15 k-mesh, 5 steps) on 4 vCPUs (AMD EPYC), summing to 33 s.", "r²SCAN single point with band energies (4 atoms, 9×9×9 k-mesh, bands at 132 k-points): 6 s on 4 vCPUs (AMD EPYC).", "Together these used 11 vCPU-minutes."]}}